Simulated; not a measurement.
{"formula": "C3H4N6O", "space_group": "P2_1/c", "property": "electric field gradients and quadrupole couplings", "method": {"name": "r²SCAN+rVV10", "program": "dft", "known_error": "In our tests on 74 crystals, 83 quadrupole couplings of various elements lay typically 10% from the measured ones, and within 25% four times in five, though small ones can be far off."}, "notes": ["The gradients are for atoms at rest. Vzz is the tensor's principal value of largest size. A coupling is the size of eQVzz/h, for the isotope's tabulated quadrupole moment Q (Stone, IAEA, INDC(NDS)-0833, 2021). A site's number counts its element's sites in the structure's order.", "Our tests had no ²H, and no ¹⁴N in a molecule. Where water or a CH₃, NH₃ or NH₄ group turns, a measured coupling is an average, and can be far smaller.", "The remaining notes are on the crystal's structure and ground state.", "In a crystal of molecules, the gap in r²SCAN+rVV10 was typically 35 to 45% narrower than by G₀W₀ in our tests."], "structure": {"cell": {"a": 5.944, "b": 7.892, "c": 11.443, "beta": 98.67}, "sites": [["C", "4e", 0.0304, 0.1366, 0.3909], ["C", "4e", 0.2732, 0.6849, 0.5813], ["C", "4e", 0.3328, 0.7187, 0.2001], ["H", "4e", 0.2677, 0.5483, 0.5928], ["H", "4e", 0.3614, 0.6976, 0.7767], ["H", "4e", 0.3874, 0.7174, 0.5187], ["H", "4e", 0.4797, 0.6358, 0.2005], ["O", "4e", 0.2855, 0.0286, 0.8569], ["N", "4e", 0.0455, 0.7502, 0.039], ["N", "4e", 0.1091, 0.2329, 0.0577], ["N", "4e", 0.1157, 0.014, 0.782], ["N", "4e", 0.13, 0.6112, 0.207], ["N", "4e", 0.2308, 0.0787, 0.438], ["N", "4e", 0.2741, 0.1648, 0.5429]], "relaxed_in": "r²SCAN+rVV10", "starting_structure": "a measured one from the Crystallography Open Database"}, "values": {"sites": {"C1": {"Vzz_1e21_V_per_m2": -1.19, "asymmetry": 0.22}, "C2": {"Vzz_1e21_V_per_m2": 4.28, "asymmetry": 0.49}, "C3": {"Vzz_1e21_V_per_m2": 4.07, "asymmetry": 0.4}, "H1": {"Vzz_1e21_V_per_m2": 2.67, "asymmetry": 0.06, "isotope": "2H", "quadrupole_coupling_size_MHz": 0.184, "highest_NQR_line_MHz": 0.141}, "H2": {"Vzz_1e21_V_per_m2": 2.64, "asymmetry": 0.07, "isotope": "2H", "quadrupole_coupling_size_MHz": 0.183, "highest_NQR_line_MHz": 0.14}, "H3": {"Vzz_1e21_V_per_m2": 2.64, "asymmetry": 0.06, "isotope": "2H", "quadrupole_coupling_size_MHz": 0.183, "highest_NQR_line_MHz": 0.14}, "H4": {"Vzz_1e21_V_per_m2": 2.66, "asymmetry": 0.06, "isotope": "2H", "quadrupole_coupling_size_MHz": 0.184, "highest_NQR_line_MHz": 0.141}, "O": {"Vzz_1e21_V_per_m2": -23.3, "asymmetry": 0.36, "isotope": "17O", "quadrupole_coupling_size_MHz": 14.4, "highest_NQR_line_MHz": 4.23}, "N1": {"Vzz_1e21_V_per_m2": -5.72, "asymmetry": 0.64, "Vzz_axis": "at 87° to its shortest bond (to C)", "isotope": "14N", "quadrupole_coupling_size_MHz": 2.83, "highest_NQR_line_MHz": 2.57}, "N2": {"Vzz_1e21_V_per_m2": -8.85, "asymmetry": 0.77, "Vzz_axis": "at 45° to its shortest bond (to N)", "isotope": "14N", "quadrupole_coupling_size_MHz": 4.37, "highest_NQR_line_MHz": 4.12}, "N3": {"Vzz_1e21_V_per_m2": -11.5, "asymmetry": 0.12, "Vzz_axis": "at 50° to its shortest bond (to O)", "isotope": "14N", "quadrupole_coupling_size_MHz": 5.67, "highest_NQR_line_MHz": 4.41}, "N4": {"Vzz_1e21_V_per_m2": -7.88, "asymmetry": 0.22, "Vzz_axis": "at 87° to its shortest bond (to N)", "isotope": "14N", "quadrupole_coupling_size_MHz": 3.89, "highest_NQR_line_MHz": 3.14}, "N5": {"Vzz_1e21_V_per_m2": -8.27, "asymmetry": 0.67, "Vzz_axis": "at 40° to its shortest bond (to C)", "isotope": "14N", "quadrupole_coupling_size_MHz": 4.09, "highest_NQR_line_MHz": 3.76}, "N6": {"Vzz_1e21_V_per_m2": -9.45, "asymmetry": 0.53, "Vzz_axis": "at 54° to its shortest bond (to N)", "isotope": "14N", "quadrupole_coupling_size_MHz": 4.67, "highest_NQR_line_MHz": 4.12}}}, "ground_state": {"method": "r²SCAN+rVV10", "program": "dft", "energy_above_hull_meV_per_atom": 495, "magnetic_order": "none"}, "notes_on_the_results": {"notes": ["By Löwdin's projections, N2's p orbital along the axis of Vzz holds 1.47 electrons, and the two across it 1.06 each on average; N3's p orbital along the axis of Vzz holds 1.43 electrons, and the two across it 0.96 each on average; N6's p orbital along the axis of Vzz holds 1.47 electrons, and the two across it 1.05 each on average. These counts move charge from anions to cations, so they compare only between sites with like neighbours, and to about 0.03 electron. In our tests such counts followed large changes of a gradient, but not always those of about 10%.", "The remaining notes are on the crystal's structure and ground state.", "Its volume ends 6% smaller than in the measured structure from which it began. The calculation leaves out thermal and zero-point expansion."]}, "run_times": {"this_property": ["r²SCAN+rVV10 single point with electric field gradients (56 atoms, 72 k-points): 13 s on 16 vCPUs (AMD EPYC).", "r²SCAN+rVV10 single point (56 atoms, 72 k-points): 49 s on 16 vCPUs (Intel Xeon).", "Together these used 17 vCPU-minutes."]}}